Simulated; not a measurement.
{"formula": "Ba2TaWO6", "space_group": "Fm-3m", "property": "lattice thermal conductivity", "of": {"temperature_K": 300}, "method": {"name": "the phonons' Boltzmann equation with three-phonon, four-phonon and isotope scattering but none by spins, and wave-like tunnelling between branches, on forces from r²SCAN+U", "program": "The DFT code, phono3py 4.13 and FourPhonon 1.3, with our own scripts for the force constants", "known_error": "In our test of r²SCAN near 300 K on 44 crystals that are bonded in three dimensions, it lay typically 13% above single crystals' measured values and 50% above polycrystals', and one in ten was off by a factor of 2. None of those was a metal or a magnet, or held hydrogen."}, "notes": ["The conductivity is a mean over directions, for the perfect lattice as it is at 0 K, whether or not that survives to this temperature.", "The force constants were fitted to the forces in 26 randomly displaced supercells, with Born charges found by perturbation theory with PBEsol+U, on the crystal as relaxed in that, with a U of 6.2 eV on W.", "The strongest bonds set the cubic forces' share, which says little of a loosely held atom.", "The carriers' medians are weighted by the heat that each mode carries, and that of the free path needn't be the product of the other two. These medians follow whichever modes still carry the heat, so more scattering can raise them.", "Branches are counted from the lowest at each wavevector.", "The phonons' mesh has 729 wavevectors, and a listed mode's share of the heat is that of all its equivalent wavevectors together. The modes nearest Γ also stand for the longer waves that the mesh misses, so their shares, and those of the lowest frequencies, depend on the mesh.", "Tunnelling between branches is in the conductivity, and is left out of the shares of the heat and of the medians.", "The crystal is taken as perfectly ordered, and any mixing of its elements on one kind of site, as in a solid solution, would usually lower the conductivity, and greatly if their masses differ widely.", "The heat capacity and the diffusivity too are the vibrations' alone.", "Wavevectors q are in the reciprocal axes of the conventional cell.", "The values leave out spin–orbit coupling.", "The remaining notes are on the crystal's structure and ground state.", "The gap in r²SCAN+U may be too narrow, but a U on Mo or W can also open a gap in a crystal that is really a metal.", "The magnetic orders were compared without spin–orbit coupling, which is strong on W, and can change which is lowest.", "r²SCAN+U can choose the wrong magnetic order, or give one to a crystal that really has none."], "caution": "The crystal's structure or ground state is in some doubt; see the notes after the results.", "structure": {"cell": {"a": 8.229}, "sites": [["Ba", "8c", 0.25, 0.25, 0.25], ["Ta", "4a", 0, 0, 0], ["W", "4b", 0.5, 0.5, 0.5], ["O", "24e", 0.2424, 0, 0]], "relaxed_in": "r²SCAN+U (U = 3 eV on W)", "starting_structure": "a calculated one from the Alexandria database"}, "values": {"conductivity_W_per_m_K": 10, "isotopically_pure_conductivity_W_per_m_K": 10, "conductivity_in_100_nm_grains_W_per_m_K": 7.0, "frequency_below_which_heat_is_carried_in_100_nm_grains_cm-1": {"50%": 126, "90%": 297}, "percent_of_heat_by_the_lowest_three_branches_in_100_nm_grains": 39, "lattice_thermal_diffusivity_mm2_per_s": 4.2, "isochoric_heat_capacity_MJ_per_m3_K": 2.43, "heat_carriers": {"median_free_path_nm": 24, "median_speed_km_per_s": 2.8, "median_lifetime_ps": 10.0, "percent_of_heat_capacity_that_carries_half_the_heat": 2.2}, "frequency_below_which_heat_is_carried_cm-1": {"50%": 84, "90%": 227}, "percent_of_heat_by_frequency_cm-1": {"0 to 50": 26, "50 to 100": 28, "100 to 150": 22, "150 to 200": 13, "200 to 250": 2, "250 to 300": 2, "300 to 350": 2, "over 350": 5}, "percent_of_heat_by_branch": {"1": 17, "2": 15, "3": 22, "4": 3, "5": 2, "6": 1, "7 to 30": 40}, "modes_that_carry_the_most_heat": [{"branch": 3, "at": "q = (1/9, 1/9, 1/9)", "equivalent_wavevectors": 8, "frequency_cm-1": 43, "speed_km_per_s": 5.5, "lifetime_ps": 40, "percent_of_heat": 7.0}, {"branch": 3, "at": "q = (1/3, 1/9, 1/9)", "equivalent_wavevectors": 24, "frequency_cm-1": 84, "speed_km_per_s": 4.9, "lifetime_ps": 16, "percent_of_heat": 4.9}, {"branch": 3, "at": "q = (2/9, 0, 0)", "equivalent_wavevectors": 6, "frequency_cm-1": 55, "speed_km_per_s": 5.7, "lifetime_ps": 31, "percent_of_heat": 4.2}, {"branch": 2, "at": "q = (1/9, 1/9, 1/9)", "equivalent_wavevectors": 8, "frequency_cm-1": 27, "speed_km_per_s": 3.4, "lifetime_ps": 58, "percent_of_heat": 3.9}, {"branch": 1, "at": "q = (1/9, 1/9, 1/9)", "equivalent_wavevectors": 8, "frequency_cm-1": 27, "speed_km_per_s": 3.4, "lifetime_ps": 58, "percent_of_heat": 3.9}, {"branch": 3, "at": "q = (2/9, 2/9, 0)", "equivalent_wavevectors": 12, "frequency_cm-1": 71, "speed_km_per_s": 5.2, "lifetime_ps": 18, "percent_of_heat": 3.5}, {"branch": 1, "at": "q = (1/3, 1/9, 1/9)", "equivalent_wavevectors": 24, "frequency_cm-1": 46, "speed_km_per_s": 2.9, "lifetime_ps": 21, "percent_of_heat": 2.3}, {"branch": 2, "at": "q = (1/3, 1/9, 1/9)", "equivalent_wavevectors": 24, "frequency_cm-1": 47, "speed_km_per_s": 2.9, "lifetime_ps": 19, "percent_of_heat": 2.0}], "heat_capacity_weighted_anharmonic_linewidth_percent_of_frequency": 1.4, "cubic_forces_at_classical_thermal_displacements_percent_of_harmonic": 15, "four_phonon_percent_of_heat_carrying_phonons_scattering": 8, "tunnelling_percent_of_conductivity": 3}, "ground_state": {"method": "r²SCAN+U", "program": "dft", "energy_above_hull_meV_per_atom": 33, "magnetic_order": "antiferromagnetic"}, "notes_on_the_results": {"notes": ["The forces are those of the antiferromagnetic state that was calculated, at 0 K. Its spins then have less symmetry than the crystal, so the fit averages the force constants over their domains, and misses the harmonic forces by 2.1%. Heat that the spins carry is left out, and so is their scattering of phonons. That scattering would lower the lattice's part, above all where the spins are disordered. In our test at 300 K, MnF₂, MnO and MnTe, and NiO and Fe₂O₃ with a U, came out at 0.7 to 1.4 times their measured conductivities, but Cr₂O₃ at 3.4 times.", "The conductivity would be 9% higher without four-phonon scattering, and 1% higher in the relaxation-time approximation.", "Our own correction for the longest sound waves, which phono3py's mesh samples poorly, gives 11% of the conductivity.", "The grains' walls are taken to scatter every phonon. The conductivity in grains includes 0.29 W/(m K) of tunnelling, which was calculated again with the walls' scattering added to the modes' widths.", "By the fitted force constants, the lowest optical mode at Γ is 115 cm⁻¹, with 100% of its kinetic energy on Ba; and the lowest mode of the waves that double the cell, at L, is 87 cm⁻¹, moving the atoms mostly across the wavevector, with 77% of its kinetic energy on Ba and 20% on Ta. A mode can be low because its atoms are heavy, so these shares needn't show which atom is held most loosely.", "A separate calculation of its harmonic spectrum, by frozen waves, found no imaginary mode at its own wavevectors.", "The remaining notes are on the crystal's structure and ground state.", "The lowest calculated mixture of competing phases rests on the fitted energy of W, with which that metal's compounds are usually off by 0.1 eV for each of its atoms, and seldom by over 0.3. Alloys and other metal-rich compounds of W are left out in r²SCAN+U, and one of them might lower the mixture."]}, "run_times": {"this_property": ["Drawing of randomly displaced supercells: 1 s on 4 vCPUs (Intel Xeon).", "r²SCAN+U single point, 30 runs (spin-polarised): from 21 s (60 atoms, 2×2×2 k-mesh) to 86 s (100 atoms, 12 k-points) on 16 vCPUs (AMD EPYC), summing to 21 min.", "PBEsol+U single point, 2 runs (20 atoms, spin-polarised): 13 s (36 k-points) and 24 s (150 k-points) on 4 vCPUs (AMD EPYC).", "PBEsol+U relaxation (20 atoms, 36 k-points, spin-polarised, 5 steps): 26 s on 4 vCPUs (AMD EPYC).", "PBEsol+U single point with band energies, 3 runs (20 atoms, 150 k-points, spin-polarised): from 9 s (bands at 18 k-points) to 20 s (bands at 66 k-points) on 16 vCPUs (AMD EPYC), summing to 40 s.", "PBEsol+U DFPT permittivity and Born charges with their ground state (20 atoms, 64 k-points, further k-points of its own for the field's response, spin-polarised): 30 s on 16 vCPUs (AMD EPYC).", "phono3py and FourPhonon, phonon Boltzmann transport with three-phonon scattering and randomly sampled four-phonon processes, after a fit of force constants to given forces (10 atoms, 729 three-phonon q-points): 64 s on 16 vCPUs (AMD EPYC).", "Together these used 6.4 vCPU-hours."]}}